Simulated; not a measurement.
{"material": "amorphous SiO₂/largely crystalline HfO₂ with an oxide layer of 50% Dy and 50% Ta", "family": "dipole layers between amorphous silica and largely crystalline hafnia", "design": {"dopant": "Ta", "codopant": "Dy", "share": 50}, "added_cations_1e14_per_cm2": {"Dy": 3.63, "Ta": 3.63}, "method": "Learned potentials made this structure. NEP89 quenched the two films, and PET-MAD relaxed them, and then, with every mass set to 25 u, melted the middle of the stack at 5000 K, held it at 3200 K for 4.5 ps, cooled it to 1400 K in 9 ps and then to 100 K, and relaxed it. r²SCAN in our DFT code at 500 eV (PAW, Γ point, dipole correction) then relaxed it for up to 12 steps, towards 0.12 eV/Å. Atoms tagged 0 stayed where the potentials put them, and those tagged 2 moved as one body. The undoped stacks' and crystalline oxides' values were calculated beforehand in our DFT code, with the same PAW files. A threshold shift is the vacuum step of a blank, which is the same stack with a layer of HfO₂, less this stack's. The learned potential is poor for open 4f shells, so it melted Y in place of Dy, and only the DFT relaxation tells the two apart. There Dy is trivalent, with its 4f electrons held in the core, so their levels are left out of the gap.", "check_against_measurements": "This method missed its check: for six elements, differences between mean shifts were 0.32 V off, where 0.25 was allowed and predicting no change gives 0.44. That supports a large change's direction, and not its size. The other quantities are unchecked. Measured with Dy alone, in other stacks: about −0.25 V from a 1 nm cap, of which an unknown share reached the interface (Van Elshocht et al., Journal of Vacuum Science and Technology B 27, 209, 2009).", "limits": "There is no silicon channel, gate metal or fixed charge, and the layer was put at the interface by hand. The potentials have no explicit long-range electrostatics. PET-MAD's energies favour large dipoles more than r²SCAN's do, so it probably exaggerates differences between layers. The slab's free faces can set its gap. The melt's height is fixed by an assumed volume for each oxide, which the added thickness mostly repeats.", "note": "This is one small glass. Its step scatters from glass to glass by 0.6 to 1.2 V, depending on the layer, so only the mean of many is a prediction. A state's shares are as our DFT code divides it among the atoms, and another division would give other shares.", "caution": "Some of these results are doubtful; see the notes after them.", "zero_of_the_shifts": "The blank only adds HfO₂ to HfO₂, which should shift nothing, yet its vacuum step lies 0.26 ± 0.05 V from that of the stack with no layer, for an unknown cause. So the zero of these shifts is unsure by about that much, and those from the blank were mostly more negative than the measured ones. This layer's mean shift is negative from the blank and positive from the stack with no layer, so the calculation doesn't show which way it moves a threshold.", "threshold_shift_of_all_cells_V": {"mean": -0.116, "standard_error": 0.074, "cells": 128, "mean_from_the_stack_with_no_layer": 0.149}, "r2SCAN": {"vacuum_step_hafnia_less_silica_eV": -1.416, "slab_gap_eV": 3.835, "highest_filled_state_shares": {"O": 0.96, "Si": 0.0, "Hf": 0.04, "Ta": 0.0, "Dy": 0.0}, "lowest_empty_state_shares": {"O": 0.34, "Si": 0.01, "Hf": 0.07, "Ta": 0.57, "Dy": 0.01}, "threshold_shift_V": 0.314, "largest_force_left_eV_per_angstrom": 0.103, "dopants": {"Dy": {"effective_coordination_number": 5.55, "oxygen_bond_angstrom": 2.281, "share_of_its_oxygens_on_Si": 0.2, "share_of_its_oxygens_on_Hf": 0.7}, "Ta": {"effective_coordination_number": 4.42, "oxygen_bond_angstrom": 1.898, "share_of_its_oxygens_on_Si": 0.28, "share_of_its_oxygens_on_Hf": 0.5}}, "Si_O_Si_bridges": 41, "oxygens_on_one_Si": 14, "O_O_bonds": 0}, "structure_from_the_learned_potentials": {"cell_angstrom": [10.5, 10.5, 29.0], "elements": "O Si O Si O O Si Si O Si O Si O O O O Si O O O O Si Si O O O Si O O O O O Si O O O O Si O O O O Si O O Si Si Si O O O Si O O Si O O O O O O Si Si O O O O O Si Si Si Si O O O O O Hf O Hf O Hf O O O O Hf O O O Hf O O O Hf Hf O O O O O Hf O O O Hf O O O O O Hf Hf Hf Hf Hf Hf O O Hf O O O O Hf Hf O Hf O O Hf O Hf O O O O Hf Hf Hf O O O O O O O Ta O O O Dy O Dy Ta O Ta Ta O O O Dy Dy O O O O O", "tags": "110001111000001110101000011001101010100010010100000011001001111111111100121211121111221212211211111221221222122112122122212212122222111122121211111111111111111111111111", "positions_angstrom": [[4.258, 7.789, 13.258], [7.502, 3.856, 10.686], [5.775, 4.204, 5.422], [0.482, 7.724, 6.065], [7.397, 4.171, 7.432], [2.713, 3.447, 9.781], [5.761, 10.122, 10.78], [1.381, 9.526, 11.906], [2.714, 2.954, 19.2], [7.151, 4.893, 5.985], [1.87, 5.605, 8.301], [2.647, 4.184, 8.311], [4.549, 8.046, 6.323], [10.038, 4.964, 7.297], [7.108, 2.74, 9.564], [7.092, 5.248, 10.032], [6.316, 6.586, 9.699], [0.224, 9.252, 5.521], [7.512, 7.7, 9.64], [6.677, 8.81, 7.436], [3.184, 2.404, 12.142], [1.114, 0.074, 5.974], [10.056, 5.0, 5.666], [2.691, 8.866, 8.226], [0.391, 0.531, 7.342], [0.967, 4.909, 12.063], [1.394, 5.144, 13.629], [0.072, 7.45, 7.641], [1.223, 1.496, 5.192], [10.298, 5.946, 9.858], [2.1, 8.74, 10.694], [8.544, 4.627, 5.161], [2.968, 9.641, 9.628], [0.797, 4.043, 5.185], [0.842, 2.114, 11.285], [3.434, 2.932, 5.476], [6.982, 10.242, 9.724], [5.918, 7.465, 6.954], [4.088, 4.281, 7.576], [10.306, 6.548, 5.183], [2.404, 0.141, 12.375], [8.363, 1.619, 7.527], [0.286, 5.98, 8.321], [9.108, 3.953, 11.027], [2.669, 10.062, 6.027], [9.962, 3.281, 14.904], [9.507, 0.617, 8.149], [7.537, 9.067, 8.782], [5.611, 6.534, 8.246], [2.092, 7.518, 6.013], [8.942, 9.605, 8.254], [4.738, 3.371, 6.379], [5.512, 1.042, 11.381], [9.657, 1.299, 9.59], [7.131, 2.637, 7.916], [1.788, 3.089, 7.439], [6.758, 3.773, 12.14], [5.706, 2.26, 7.15], [6.842, 6.506, 6.017], [6.825, 6.03, 15.571], [4.538, 9.494, 9.923], [10.058, 1.143, 11.114], [5.527, 7.572, 12.294], [8.854, 0.721, 15.266], [5.206, 6.889, 10.843], [10.482, 10.094, 11.33], [6.158, 9.044, 11.957], [2.605, 0.756, 9.791], [2.391, 2.134, 10.713], [10.054, 5.253, 11.305], [1.808, 2.898, 5.801], [3.081, 8.616, 6.661], [8.553, 9.048, 13.435], [1.967, 8.843, 23.835], [0.108, 1.531, 18.572], [5.467, 8.841, 23.831], [6.3, 7.701, 18.627], [8.975, 1.109, 17.274], [0.974, 8.3, 19.176], [3.718, 2.444, 23.397], [2.182, 3.826, 16.63], [2.292, 1.377, 13.879], [8.755, 7.672, 19.469], [3.812, 0.278, 17.927], [3.72, 3.913, 22.006], [7.219, 3.912, 22.015], [5.393, 6.565, 17.001], [1.976, 6.4, 23.779], [4.682, 4.46, 17.421], [0.217, 3.916, 22.018], [7.217, 2.439, 23.402], [8.857, 10.262, 20.177], [3.804, 6.613, 18.446], [8.967, 6.399, 23.786], [3.724, 4.815, 19.378], [0.04, 6.558, 19.811], [5.434, 10.229, 20.104], [1.789, 5.271, 20.048], [4.682, 8.425, 16.328], [1.971, 3.592, 23.827], [7.221, 1.187, 21.816], [7.143, 9.462, 19.328], [3.726, 6.441, 21.821], [0.21, 1.19, 21.82], [3.074, 10.175, 14.877], [5.47, 5.03, 22.303], [0.215, 9.162, 22.021], [7.22, 6.44, 21.824], [6.605, 6.539, 12.966], [3.716, 9.161, 22.014], [8.965, 3.59, 23.835], [3.109, 8.066, 14.851], [0.103, 7.88, 17.135], [3.719, 7.692, 23.408], [3.8, 1.302, 19.646], [0.217, 7.695, 23.415], [8.967, 5.031, 22.311], [9.845, 2.924, 16.486], [5.468, 1.147, 23.767], [7.217, 7.692, 23.411], [3.716, 1.186, 21.815], [0.158, 5.971, 17.904], [7.219, 9.159, 22.017], [5.469, 6.397, 23.781], [9.969, 7.631, 13.682], [0.216, 2.443, 23.405], [5.512, 5.231, 20.208], [5.468, 10.275, 22.298], [0.219, 6.442, 21.829], [8.965, 8.842, 23.839], [1.966, 10.278, 22.304], [5.465, 3.589, 23.828], [7.33, 6.18, 19.678], [9.572, 7.507, 15.55], [6.055, 2.246, 16.58], [9.051, 5.156, 20.164], [1.966, 1.151, 23.772], [8.966, 10.279, 22.305], [0.229, 10.312, 19.521], [1.97, 5.032, 22.305], [5.296, 2.67, 19.414], [8.963, 1.148, 23.778], [1.935, 8.222, 16.603], [1.55, 6.691, 14.064], [0.476, 2.147, 14.241], [2.714, 4.301, 13.96], [7.034, 5.131, 18.002], [8.085, 0.302, 13.666], [0.987, 8.848, 13.308], [8.068, 2.479, 18.469], [9.999, 9.789, 17.636], [3.179, 8.695, 18.477], [9.346, 6.256, 12.384], [4.957, 0.327, 16.042], [6.441, 3.246, 18.048], [0.188, 4.701, 14.622], [7.024, 5.021, 14.041], [3.676, 4.133, 15.639], [3.856, 2.175, 14.927], [3.876, 6.086, 15.602], [7.272, 10.422, 17.659], [0.717, 3.637, 18.216], [5.242, 2.384, 12.913], [6.306, 0.656, 14.095], [5.475, 4.108, 14.429], [2.191, 10.431, 20.102], [8.434, 3.682, 14.369], [8.839, 1.313, 12.22]]}, "structure_after_r2SCAN": {"cell_angstrom": [10.5, 10.5, 29.0], "elements": "O Si O Si O O Si Si O Si O Si O O O O Si O O O O Si Si O O O Si O O O O O Si O O O O Si O O O O Si O O Si Si Si O O O Si O O Si O O O O O O Si Si O O O O O Si Si Si Si O O O O O Hf O Hf O Hf O O O O Hf O O O Hf O O O Hf Hf O O O O O Hf O O O Hf O O O O O Hf Hf Hf Hf Hf Hf O O Hf O O O O Hf Hf O Hf O O Hf O Hf O O O O Hf Hf Hf O O O O O O O Ta O O O Dy O Dy Ta O Ta Ta O O O Dy Dy O O O O O", "tags": "110001111000001110101000011001101010100010010100000011001001111111111100121211121111221212211211111221221222122112122122212212122222111122121211111111111111111111111111", "positions_angstrom": [[4.264, 7.763, 13.228], [7.506, 3.843, 10.659], [5.775, 4.204, 5.422], [0.482, 7.724, 6.065], [7.397, 4.171, 7.432], [2.726, 3.442, 9.775], [5.757, 10.113, 10.765], [1.408, 9.509, 11.904], [2.757, 2.801, 19.103], [7.151, 4.893, 5.985], [1.87, 5.605, 8.301], [2.647, 4.184, 8.311], [4.549, 8.046, 6.323], [10.038, 4.964, 7.297], [7.088, 2.728, 9.556], [7.11, 5.244, 10.017], [6.33, 6.579, 9.691], [0.224, 9.252, 5.521], [7.521, 7.697, 9.634], [6.677, 8.81, 7.436], [3.216, 2.373, 12.126], [1.114, 0.074, 5.974], [10.056, 5.0, 5.666], [2.691, 8.866, 8.226], [0.391, 0.531, 7.342], [0.959, 4.84, 12.01], [1.396, 5.07, 13.568], [0.072, 7.45, 7.641], [1.223, 1.496, 5.192], [10.285, 5.942, 9.851], [2.108, 8.724, 10.685], [8.544, 4.627, 5.161], [2.975, 9.631, 9.624], [0.797, 4.043, 5.185], [0.872, 2.101, 11.279], [3.434, 2.932, 5.476], [6.984, 10.24, 9.72], [5.918, 7.465, 6.954], [4.088, 4.281, 7.576], [10.306, 6.548, 5.183], [2.445, 0.11, 12.368], [8.363, 1.619, 7.527], [0.286, 5.98, 8.321], [9.118, 3.901, 10.966], [2.669, 10.062, 6.027], [9.976, 3.218, 14.868], [9.507, 0.617, 8.149], [7.537, 9.067, 8.782], [5.611, 6.534, 8.246], [2.092, 7.518, 6.013], [8.942, 9.605, 8.254], [4.738, 3.371, 6.379], [5.502, 1.04, 11.339], [9.681, 1.296, 9.585], [7.131, 2.637, 7.916], [1.788, 3.089, 7.439], [6.778, 3.762, 12.115], [5.706, 2.26, 7.15], [6.842, 6.506, 6.017], [6.863, 6.01, 15.527], [4.542, 9.47, 9.916], [10.084, 1.14, 11.106], [5.542, 7.561, 12.276], [8.875, 0.655, 15.185], [5.218, 6.872, 10.833], [10.513, 10.094, 11.338], [6.166, 9.04, 11.946], [2.619, 0.746, 9.778], [2.418, 2.122, 10.702], [10.046, 5.199, 11.271], [1.808, 2.898, 5.801], [3.081, 8.616, 6.661], [8.591, 9.003, 13.355], [2.036, 8.657, 23.716], [0.142, 1.412, 18.485], [5.536, 8.655, 23.712], [6.347, 7.565, 18.534], [8.992, 1.016, 17.207], [1.008, 8.165, 19.058], [3.787, 2.258, 23.278], [2.218, 3.752, 16.578], [2.326, 1.34, 13.869], [8.858, 7.5, 19.206], [3.862, 0.165, 17.824], [3.789, 3.727, 21.887], [7.289, 3.726, 21.896], [5.404, 6.5, 16.927], [2.045, 6.214, 23.661], [4.749, 4.354, 17.313], [0.286, 3.73, 21.9], [7.286, 2.253, 23.283], [8.911, 10.074, 20.066], [3.837, 6.488, 18.376], [9.036, 6.213, 23.668], [3.797, 4.663, 19.266], [0.139, 6.402, 19.696], [5.501, 10.098, 19.992], [1.844, 5.102, 19.934], [4.614, 8.346, 16.315], [2.04, 3.406, 23.708], [7.291, 1.001, 21.697], [7.186, 9.331, 19.207], [3.795, 6.255, 21.702], [0.279, 1.004, 21.702], [3.088, 10.13, 14.858], [5.539, 4.844, 22.184], [0.284, 8.976, 21.902], [7.29, 6.254, 21.706], [6.633, 6.547, 12.947], [3.785, 8.975, 21.896], [9.035, 3.404, 23.716], [3.05, 8.008, 14.777], [0.007, 7.739, 17.073], [3.788, 7.506, 23.289], [3.848, 1.146, 19.545], [0.286, 7.509, 23.296], [9.037, 4.845, 22.192], [9.855, 2.844, 16.446], [5.538, 0.961, 23.648], [7.287, 7.506, 23.292], [3.786, 1.0, 21.696], [0.21, 5.819, 17.795], [7.289, 8.973, 21.898], [5.538, 6.211, 23.662], [9.977, 7.58, 13.614], [0.285, 2.257, 23.286], [5.592, 5.072, 20.078], [5.538, 10.089, 22.179], [0.289, 6.256, 21.71], [9.035, 8.657, 23.72], [2.035, 10.093, 22.185], [5.534, 3.403, 23.709], [7.413, 6.039, 19.55], [9.522, 7.388, 15.452], [6.192, 2.137, 16.486], [9.128, 5.022, 20.059], [2.035, 0.965, 23.653], [9.035, 10.093, 22.186], [0.278, 10.189, 19.415], [2.04, 4.846, 22.186], [5.311, 2.552, 19.309], [9.033, 0.962, 23.659], [1.837, 8.114, 16.486], [1.552, 6.624, 13.963], [0.496, 2.084, 14.213], [2.725, 4.235, 13.893], [7.13, 4.984, 17.897], [8.097, 0.251, 13.59], [1.019, 8.809, 13.302], [8.097, 2.328, 18.466], [10.007, 9.686, 17.54], [3.146, 8.572, 18.264], [9.325, 6.172, 12.371], [5.007, 0.233, 15.968], [6.503, 3.123, 17.978], [0.221, 4.63, 14.591], [7.063, 5.003, 13.992], [3.692, 4.084, 15.566], [3.922, 2.13, 14.882], [3.87, 6.033, 15.534], [7.288, 10.292, 17.546], [0.77, 3.514, 18.17], [5.272, 2.36, 12.897], [6.324, 0.614, 14.019], [5.505, 4.113, 14.381], [2.25, 10.267, 19.98], [8.456, 3.631, 14.332], [8.854, 1.318, 12.19]]}, "notes_on_the_results": {"known_limit": "Where our DFT code holds a lanthanide's 4f shell in the core, it uses pslibrary's PAW files with an added f projector. That projector was set by agreement with VASP, so a repeat in VASP isn't wholly independent. "}, "run_times": ["melt and quench of 2 cells with the learned potential PET-MAD, 64 runs (168 atoms): 2,017 to 6,355 s each on 4 vCPUs (AMD EPYC, Intel Xeon).", "r²SCAN relaxation in our DFT code, 128 runs (168 atoms): 111 to 1,017 s each on 16 vCPUs (AMD EPYC, Intel Xeon).", "HSE06 single point in our DFT code, 4 runs (168 atoms): 610 to 1,222 s each on 16 vCPUs (AMD EPYC, Intel Xeon)."]}